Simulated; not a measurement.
{"formula": "C9H6BrNO", "space_group": "P2_1/c", "property": "relaxed structure and formation energy", "method": {"name": "r²SCAN+rVV10", "program": "dft", "known_error": "On molecular and organic crystals with hydrogen in our tests, none with a Hubbard U, it put 14 formation energies 0.1 eV per atom below their measured enthalpies, and made volumes 5% too small, on average. Its competing phases and elements may have used any of our builds. Put on one zero, their energies agreed within 0.13 meV per atom in nine of ten, but about one magnetic run in fifty ended in another state."}, "notes": ["The hull is built from a list of measured and predicted phases of these elements, in the same method. Most of those were relaxed by a learned potential and then loosely by DFT, which in a few left the potential's cell as it was.", "The formation energy leaves out zero-point energy, which matters with so much hydrogen.", "The cohesive energy is relative to free atoms, and not to free molecules.", "An organic compound can lie far above the hull and still keep, since its bonds change only over high barriers.", "The groups are judged by their atoms' distances, and leave out bonds to metals.", "A label such as C1 counts that element's sites, in the structure's order.", "The formation energy is relative to graphite, H₂ molecules, O₂ molecules, N₂ molecules and solid Br₂.", "Our list of phases has no other structure of this formula, so none was compared.", "In a crystal of molecules, the gap in r²SCAN+rVV10 was typically 35 to 45% narrower than by G₀W₀ in our tests."], "values": {"formation_energy_eV_per_atom": 0.011, "energy_above_hull_meV_per_atom": 389, "cohesive_energy_eV_per_atom": 5.13, "band_gap_eV": 3.24, "gap_is_direct": true, "least_direct_gap_eV": 3.24, "density_g_per_cm3": 1.91, "volume_Å3_per_atom": 10.83, "magnetic_order": "none", "covalent_groups_of_non_metals_per_formula_unit": {"C9H6BrNO": 1}, "dimensions_of_bonding": 0, "is_polar": false, "nearest_neighbours_Å": {"C–H": 1.08, "C–N": 1.31, "C–O": 1.35, "C–C": 1.37, "C–Br": 1.9}, "neighbours": {"C1": "3 C (2 at 1.40 and 1 at 1.45 Å)", "C2, C4, C5, C6 and C7": "1 H at 1.08 Å and 2 C at 1.37 to 1.41 Å (C–C–C 104 to 121°)", "C3": "1 O at 1.35 Å and 2 C at 1.37 and 1.45 Å", "C8": "2 C at 1.39 Å (121° apart) and 1 Br at 1.90 Å", "C9": "1 H at 1.08 Å, 1 N at 1.31 Å and 1 C at 1.41 Å (N–C–C 113°)", "H1, H2, H3, H4, H5 and H6": "1 C at 1.08 Å", "O": "1 C at 1.35 Å and 1 N at 1.40 Å (C–O–N 109°)", "N": "1 C at 1.31 Å and 1 O at 1.40 Å (C–N–O 105°)", "Br": "1 C at 1.90 Å"}, "lowest_mixture_of_other_formulas": [{"formula": "C", "share_of_atoms": 0.5}, {"formula": "NH4Br", "space_group": "P-43m", "share_of_atoms": 0.333, "formation_energy_eV_per_atom": -0.6, "structure_is_from": "the Materials Project"}, {"formula": "H2O", "space_group": "R-3", "share_of_atoms": 0.167, "formation_energy_eV_per_atom": -1.067, "structure_is_from": "the Materials Project"}], "energy_above_that_mixture_meV_per_atom": 389}, "structure": {"cell": {"a": 10.287, "b": 13.04, "c": 5.845, "beta": 95.95}, "sites": [["C", "4e", 0.0372, 0.1196, 0.4104], ["C", "4e", 0.0732, 0.1505, 0.6374], ["C", "4e", 0.099, 0.6229, 0.1817], ["C", "4e", 0.134, 0.0875, 0.2753], ["C", "4e", 0.2036, 0.1519, 0.7253], ["C", "4e", 0.2124, 0.641, 0.0855], ["C", "4e", 0.2647, 0.0882, 0.362], ["C", "4e", 0.2982, 0.1213, 0.5862], ["C", "4e", 0.3101, 0.6332, 0.2723], ["H", "4e", -0.0007, 0.1742, 0.7457], ["H", "4e", 0.107, 0.0605, 0.102], ["H", "4e", 0.2316, 0.1778, 0.8994], ["H", "4e", 0.2251, 0.6549, 0.9073], ["H", "4e", 0.3386, 0.0615, 0.2568], ["H", "4e", 0.4145, 0.6418, 0.2722], ["O", "4e", 0.1269, 0.6066, 0.4102], ["N", "4e", 0.2623, 0.6127, 0.4666], ["Br", "4e", 0.4758, 0.1234, 0.7111]], "relaxed_in": "r²SCAN+rVV10", "before_relaxation": {"source": "a measured one from the Crystallography Open Database", "space_group": "P2_1/c", "cell": {"a": 10.441, "b": 13.965, "c": 5.949, "beta": 95.11}, "sites": [["C", "4e", 0.0336, 0.1199, 0.4108], ["C", "4e", 0.0687, 0.1544, 0.6294], ["C", "4e", 0.1021, 0.6221, 0.1817], ["C", "4e", 0.1307, 0.0855, 0.2843], ["C", "4e", 0.1958, 0.1556, 0.7165], ["C", "4e", 0.2138, 0.641, 0.0939], ["C", "4e", 0.2589, 0.0858, 0.3723], ["C", "4e", 0.2894, 0.121, 0.5871], ["C", "4e", 0.3079, 0.6321, 0.2802], ["H", "4e", 0.0054, 0.1767, 0.7168], ["H", "4e", 0.1093, 0.0621, 0.1394], ["H", "4e", 0.2183, 0.1794, 0.8606], ["H", "4e", 0.2264, 0.6563, 0.9454], ["H", "4e", 0.3229, 0.0626, 0.2876], ["H", "4e", 0.3954, 0.6412, 0.2693], ["O", "4e", 0.1257, 0.6032, 0.4063], ["N", "4e", 0.2605, 0.6104, 0.4643], ["Br", "4e", 0.4659, 0.1233, 0.7115]]}}, "measured": ["Measured at 296 K: a = 10.441 Å, b = 13.965 Å, c = 5.949 Å and β = 95.11° (He et al., RSC Adv., 2016; COD 7225525). The relaxed volume is 9.7% smaller. In the measured cell, the relaxed fractional coordinates put every atom but H within 0.11 Å of its measured place, and every H within 0.26 Å. A measured place of H is often rough, above all where it was found with X-rays, which hardly see H and put it too near the atom that it is bonded to."], "notes_on_the_results": {"notes": ["DFT reaches this structure both by itself and after a learned potential has taken the relaxation's first steps. No distortion of lower symmetry was looked for, except any that an order of spins or orbitals brings, so the crystal may be unstable against one.", "Its volume ends 10% smaller and its cell's b ends 7% shorter than in the measured structure from which it began. The calculation leaves out thermal and zero-point expansion.", "The strongest bonds, judged by their lengths, form separate C₉H₆ONBr groups, and the shortest contact between those is H–H at 2.39 Å. Between atoms other than H it is N–Br at 3.13 Å.", "No moments survive from a start with parallel spins.", "The band gap is direct, at the zone-boundary point k = (0.5, 0, 0). The conduction bands are as low at a point near k = (0.19, 0.08, 0.23), to within 0.01 eV. Here k is in the reciprocal axes of the conventional cell."]}, "run_times": {"relaxation_and_ground_state": ["The learned potential PET-MAD, first guess at the structure, which DFT may not use (72 atoms): 32 s on 4 vCPUs (Intel Xeon).", "r²SCAN+rVV10 single point, 2 runs (72 atoms, 12 k-points, spin-polarised): 22 to 25 s each on 16 vCPUs (Intel Xeon).", "r²SCAN+rVV10 relaxation, 5 runs (72 atoms): from 21 s (16 k-points, 2 steps) to 47 s (8 k-points, 11 steps) on 16 vCPUs (Intel Xeon), summing to 3.0 min.", "r²SCAN+rVV10 single point with band energies, 3 runs (72 atoms, 16 k-points): from 33 s (bands at 15 k-points) to 46 s (bands at 33 k-points) on 16 vCPUs (Intel Xeon), summing to 2.1 min.", "Together these used 95 vCPU-minutes."]}}